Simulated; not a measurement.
{"defect": "interstitial H", "place": "1.1 Å into the amorphous Al₂O₃ from interface 1, amorphous HfO₂ under amorphous Al₂O₃", "stack": "amorphous HfO₂ on amorphous Al₂O₃", "series": ["interstitial H in a stack of amorphous HfO₂ on amorphous Al₂O₃, by its depth at interface 1, amorphous HfO₂ under amorphous Al₂O₃"], "model": "The clean cell has 250 atoms and is 11.0 × 11.0 Å in the plane. It repeats 12 Å of amorphous HfO₂ and 11 Å of amorphous Al₂O₃, with no vacuum. The periodic stack has 12 Å of amorphous HfO₂ and 11 Å of amorphous Al₂O₃, with two abrupt interfaces and no hydrogen. Both glasses were melted and quenched together, with walls to keep their cations from mixing, on the learned potential NEP89, and then annealed on the learned potential PET-MAD, while a restraint kept the layers from polarising along the normal. This one was chosen from 8 that r²SCAN relaxed, by their energies, gaps, built-in fields and odd coordinations. r²SCAN aged it by keeping whichever of 210 local disturbances lowered it, and relaxed its atoms and its period at a fixed area. It is one model of many possible local structures.", "method": "Plane-wave PAW DFT in our DFT code, with waves that fade out about a cutoff of 510 eV and end at 561, the one k-point (¼, ¼, ¼) and 0.01 eV of Gaussian smearing. The meta-GGA r²SCAN and the screened hybrid HSE06 each relaxed all the atoms, at a fixed lattice. The learned potential PET-MAD, which knows no charge, relaxed 112 starts near this site and proposed 32 forms. Rough neutral single points, and then the relaxed states' orbitals, suggested which charges could be stable with the Fermi level between about -0.2 and 5.7 eV on HSE06's scale below. No charge past ±4 was tried, nor past ±2 in a cell that differs from the clean one only by an O atom or an added H. r²SCAN relaxed the likeliest forms, and some that were built by rule, with the charge +1, 0 or −1. In each charge that it held, it also relaxed any new form among the lowest two that another learned potential found from those forms and 32 or more distortions. That search had two rounds, whose starts and forms are counted together, repeats included. The second had more and other distortions, and handed up to twice as many forms to r²SCAN. HSE06 relaxed the lowest of them and further starts, with the charge +1, 0 or −1. Each charge's lowest state was then solved again, in every functional, with a free spin and a search for lower electronic states. A charge counts only if it stays at the defect. Its periodic images are removed by this study's own solution of Komsa and Pasquarello's model, with a Gaussian charge and a fitted dipole between layers of calculated permittivity, lined up at the far atoms. As a check, HSE06 relaxed each state again in a cell of twice the area, without that search. A layer's band edges are calculated apart, in the same functional on a k-mesh, and lined up by the potential at its inner atoms. They are the bulk material's, and lack a thin layer's confinement, though a monolayer's are those of the lone sheet. A crystal's have r²SCAN's shift from spin–orbit coupling, which nothing else has, and a glass's lie in the tails of its bands. No energy has vibrations or temperature.", "known_errors": "Against 10 measured levels of dangling bonds at Si and SiC under SiO₂, HSE06 was 0.58 eV off on average (28% of the gap). That failed our check, as it did no better between like cases than predicting no change. On Si its +1/0 levels were on average 0.31 eV too low (28%), and its 0/−1 levels 0.13 eV too high (12%). On SiC those of a C adatom over a second-layer C, which may not be the measured centre, were 2.01 eV too high (62%). Against 46 measured levels of main-group defects in bulk crystals, placed in the middle of such stacks' channels, HSE06 gave a value for 43, and was 0.13 eV off on average (7% of the gap). That missed our marks, but beat predicting no change between like cases. Against 24 measured levels of transition metals placed likewise, HSE06 was 0.18 eV off on average (13% of the gap). That passed our check. Against 9 measured levels in insulators, which are less surely assigned, HSE06 gave a value for 7, and was 0.54 eV off on average (8% of the insulator's calculated gap), mostly too low. That missed our marks, but beat predicting no change between like cases. Against 36 measured valence offsets at insulators, HSE06 was 0.73 eV off on average (36% of their size), mostly too low. That missed our marks, but beat predicting no change between like cases. HSE06's isotropic hyperfine couplings were a median of 22% from 9 measured ones. That missed our marks, but beat predicting no change between like cases. This stack's HSE06 barrier for electrons from amorphous HfO₂ into amorphous Al₂O₃, as a mean over its interfaces, is 0.35 eV (126%) under the difference of their measured barriers on Si, and has the opposite sign, so which side's band edge is the higher is probably wrong here. A 4×4 k-mesh moved r²SCAN's formation energies of seven defects by up to 0.03 eV (about 1%) in a stack on Si that is 12 Å wide, and a Si vacancy's by 0.18 eV (about 5%) in one of 11 Å. The search for forms had one round unless the method says two, and it can miss a lower one, above all in a glass. After one round, a harder search put some charge over 0.1 eV lower in r²SCAN in 18 of 70 random defects, by 0.55 eV on average (19% of those formation energies) and up to 1.3. After two, a third round did so in 8 of 50 others, by 0.47 eV on average (23% of those formation energies) and up to 1.0. A state with fewer than two unpaired electrons had our DFT code's light search for lower electronic states, and its standard one lowered none of 180 such states. In 139 defects, VASP's r²SCAN levels on the same structures differed by 0.02 eV on average (0.8% of the first layer's HSE06 gap).", "notes": ["In charge +1 it lies 3.0 Å into the amorphous Al₂O₃ from interface 1, amorphous HfO₂ under amorphous Al₂O₃.", "In HSE06 the conduction band of amorphous Al₂O₃ reaches into the gap of amorphous HfO₂, to 5.33 eV, so a level or a Fermi level over that lies in that band."], "conventions": "Edges, levels and orbitals count from each functional's own valence edge of amorphous HfO₂, where that layer comes nearest to the defect. A formation energy has the Fermi level there, and exchanges atoms with H₂ molecules. Atoms keep their numbers in the clean stack. The near atoms' places count from the defect's centre, with z across the layers. Each is at its periodic image nearest that, so a bond may cross the cell's edge. An IAO charge is an atom's charge in our DFT code's intrinsic atomic orbitals. A distortion includes any shift of whole layers against each other, which so small a cell can exaggerate.", "band_edges_eV": {"HSE06": {"amorphous HfO₂": {"valence": 0.0, "conduction": 5.55}, "amorphous Al₂O₃": {"valence": -0.11, "conduction": 5.33}}, "HISS": {"amorphous HfO₂": {"valence": 0.0, "conduction": 6.36}, "amorphous Al₂O₃": {"valence": -0.19, "conduction": 6.32}}, "TASK": {"amorphous HfO₂": {"valence": 0.0, "conduction": 5.32}, "amorphous Al₂O₃": {"valence": -0.05, "conduction": 6.06}}, "r²SCAN": {"amorphous HfO₂": {"valence": 0.0, "conduction": 4.44}, "amorphous Al₂O₃": {"valence": -0.05, "conduction": 4.32}}}, "lowest held charges as the Fermi level rises through the gap of amorphous HfO₂": {"HSE06": ["+1", "−1"], "HISS": ["+1", "−1"], "TASK": ["+1", "−1"], "r²SCAN": ["+1", "−1"]}, "charge_transition_levels": [{"charges": "+1/0", "eV": {"HSE06": 5.33, "HISS": 5.93, "TASK": 4.67, "r²SCAN": 4.29}, "against amorphous HfO₂": {"in the gap": ["HSE06", "HISS", "TASK", "r²SCAN"]}, "in_HSE06": {"both_charges_can_be_the_lowest": false, "mass_weighted_distortion_angstrom_root_u": 5.4, "note": "The two charges differ in their bonds, so the distortion and any relaxation energy include that rebonding, which may have a barrier.", "from the edges of amorphous HfO₂, eV": {"over_valence": 5.33, "under_conduction": 0.22}, "from the edges of amorphous Al₂O₃, eV": {"over_valence": 5.44, "under_conduction": 0.0}, "eV in a cell of twice the area": 5.38}}, {"charges": "+1/−1", "eV": {"HSE06": 3.68, "HISS": 4.29, "TASK": 2.96, "r²SCAN": 2.81}, "against amorphous HfO₂": {"in the gap": ["HSE06", "HISS", "TASK", "r²SCAN"]}, "in_HSE06": {"both_charges_can_be_the_lowest": true, "mass_weighted_distortion_angstrom_root_u": 8.3, "note": "The two charges differ in their bonds, so the distortion and any relaxation energy include that rebonding, which may have a barrier.", "from the edges of amorphous HfO₂, eV": {"over_valence": 3.68, "under_conduction": 1.87}, "from the edges of amorphous Al₂O₃, eV": {"over_valence": 3.79, "under_conduction": 1.65}, "eV in a cell of twice the area": 3.7}}, {"charges": "0/−1", "eV": {"HSE06": 2.03, "HISS": 2.65, "TASK": 1.25, "r²SCAN": 1.33}, "against amorphous HfO₂": {"in the gap": ["HSE06", "HISS", "TASK", "r²SCAN"]}, "in_HSE06": {"both_charges_can_be_the_lowest": false, "note": "The two charges differ in their bonds, so the distortion and any relaxation energy include that rebonding, which may have a barrier.", "from the edges of amorphous HfO₂, eV": {"over_valence": 2.03, "under_conduction": 3.53}, "from the edges of amorphous Al₂O₃, eV": {"over_valence": 2.14, "under_conduction": 3.3}, "at the fixed atoms of charge 0": {"vertical_level_eV": 4.53, "relaxation_energy_eV": 2.51}, "at the fixed atoms of charge −1": {"vertical_level_eV": 0.16, "relaxation_energy_eV": 1.87}, "eV in a cell of twice the area": 2.01}}], "U = E(q+1) + E(q−1) − 2E(q), in eV, by q": {"0": {"HSE06": -3.31, "HISS": -3.28, "TASK": -3.42, "r²SCAN": -2.97}}, "charge_states": [{"charge": "+1", "formation_energy_eV": {"HSE06": -2.97, "HISS": -3.56}, "in_HSE06": {"net_spin_moment_mu_B": 0, "atoms": [{"atom": "H251", "bonds_angstrom": {"O116": 0.982}, "iao_charge": 0.36}, {"atom": "O116", "bonds_angstrom": {"H251": 0.982, "Al140": 1.751, "Al152": 1.908}, "bond_angles_degrees": [103.3, 112.1, 120.2], "iao_charge": -0.79, "iao_charge_in_the_clean_stack": -0.91}, {"atom": "Al123", "bonds_angstrom": {"O221": 1.774, "O201": 1.782, "O100": 1.801, "O188": 1.843}, "bond_angles_degrees": [102.8, 102.8, 106.3, 107.7, 114.7, 121.7], "iao_charge": 1.28, "iao_charge_in_the_clean_stack": 1.27}], "new_bonds_angstrom": {"O115–Al126": 2.22, "O116–H251": 0.98}, "broken_bonds_angstrom": {"O116–Al123": 2.66}, "largest_move_of_a_host_atom_angstrom": {"within 5 Å": 0.4, "beyond": 0.22}, "included_correction_for_periodic_images_eV": 0.11, "near_atoms_angstrom": {"O208": [-1.94, -0.71, 0.36], "O82": [1.45, 0.31, -2.18], "O116": [0.37, 2.04, 1.63], "O228": [2.46, 0.88, 0.85], "Al131": [2.36, 1.07, -0.94], "O221": [-1.04, 2.37, -0.95], "H251": [-0.55, 1.91, 1.94], "Al140": [1.45, 0.79, 2.24], "O117": [-0.46, -2.16, -1.74], "O244": [2.3, -1.61, -0.29], "Al148": [-1.44, -2.43, -0.27], "Al168": [1.47, -2.16, 1.2], "O78": [1.15, -0.96, 2.48], "O196": [0.06, -3.0, 0.66], "Hf22": [1.42, -1.78, -2.12], "Al159": [-2.64, 0.42, 1.67], "O188": [-2.04, 2.18, 2.04], "Al123": [-1.77, 3.12, 0.48], "Al152": [0.72, 3.87, 2.01], "O100": [-0.69, 4.46, 1.01], "O201": [-3.24, 3.9, -0.18]}}, "change of HSE06's formation energy in a cell of twice the area, eV": -0.05, "higher_forms_without_the_electronic_search": {"r²SCAN": [{"eV_higher": 0.17, "net_spin_moment_mu_B": 0, "new_bonds_angstrom": {"O208–H251": 0.97}, "broken_bonds_angstrom": {"Al159–O208": 2.67}}, {"eV_higher": 0.25, "net_spin_moment_mu_B": 0, "new_bonds_angstrom": {"O119–H251": 0.97}}, {"eV_higher": 0.28, "net_spin_moment_mu_B": 0, "new_bonds_angstrom": {"O205–H251": 0.99}}, {"eV_higher": 0.45, "net_spin_moment_mu_B": 0, "new_bonds_angstrom": {"O55–Al160": 1.78, "O115–Al126": 2.1, "O223–H251": 0.97}, "broken_bonds_angstrom": {"O55–Al125": 2.73, "Al160–O223": 2.75}}, {"eV_higher": 0.52, "net_spin_moment_mu_B": 0, "new_bonds_angstrom": {"O119–H251": 0.97}}, {"eV_higher": 0.7, "net_spin_moment_mu_B": 0, "new_bonds_angstrom": {"O115–Al126": 1.91, "O119–H251": 0.96, "Al153–O209": 1.79}, "broken_bonds_angstrom": {"O119–Al153": 3.01, "Al125–O209": 2.75}}]}}, {"charge": "0", "formation_energy_eV": {"HSE06": 2.36, "HISS": 2.36, "r²SCAN": 2.21}, "in_HSE06": {"net_spin_moment_mu_B": 1, "atoms": [{"atom": "H251", "bonds_angstrom": {}, "iao_charge": 0.05}], "largest_move_of_a_host_atom_angstrom": {"within 5 Å": 0.04, "beyond": 0.07}, "hirshfeld_spins": {"H251": 0.6}, "hyperfine_couplings_MHz": [{"atom": "H251", "isotope": "H-1", "isotropic": 1338.4, "principal_values": [1334.1, 1340.2, 1341.0]}, {"atom": "O208", "isotope": "O-17", "isotropic": -55.7, "principal_values": [-78.9, -44.2, -44.1]}, {"atom": "O82", "isotope": "O-17", "isotropic": -11.1, "principal_values": [-21.7, -5.9, -5.8]}, {"atom": "Al140", "isotope": "Al-27", "isotropic": -7.6, "principal_values": [-8.5, -8.4, -5.9]}], "localised_orbitals": [{"eV": 0.12, "spin": "up", "filling": 1.0, "share_on_the_near_atoms": 0.73, "largest_shares": {"H251": 0.34, "O208": 0.2, "O107": 0.07, "O82": 0.06}}, {"eV": 4.36, "spin": "down", "filling": 0.0, "share_on_the_near_atoms": 0.9, "largest_shares": {"H251": 0.6}}], "included_correction_for_periodic_images_eV": 0.0, "near_atoms_angstrom": {"H251": [0.0, 0.0, 0.0], "O208": [-1.96, -0.75, 0.38], "Al140": [1.19, 0.95, 2.13], "O82": [1.46, 0.34, -2.22], "O116": [0.19, 2.22, 1.49], "O221": [-0.98, 2.31, -0.98], "Al131": [2.33, 1.08, -0.92], "O228": [2.4, 0.94, 0.88], "O78": [1.05, -0.86, 2.42], "Al168": [1.45, -2.09, 1.19], "O244": [2.31, -1.57, -0.31], "O117": [-0.47, -2.16, -1.75], "Al148": [-1.44, -2.44, -0.26], "O196": [0.08, -3.0, 0.65], "Hf22": [1.41, -1.76, -2.11], "Al159": [-2.68, 0.45, 1.7], "Al123": [-1.45, 2.97, 0.64]}}, "change of HSE06's formation energy in a cell of twice the area, eV": 0.0, "higher_forms_without_the_electronic_search": {"r²SCAN": [{"eV_higher": 0.29, "net_spin_moment_mu_B": 1, "new_bonds_angstrom": {"O115–Al126": 2.21, "Al140–H251": 1.83}}]}}, {"charge": "−1", "formation_energy_eV": {"HSE06": 4.39, "HISS": 5.01, "r²SCAN": 3.54}, "in_HSE06": {"net_spin_moment_mu_B": 0, "atoms": [{"atom": "H251", "bonds_angstrom": {"Al168": 1.867, "Hf22": 2.11}, "bond_angles_degrees": [96.2], "iao_charge": -0.28}], "new_bonds_angstrom": {"Hf12–O117": 2.74, "Hf22–H251": 2.11, "O115–Al126": 2.23, "Al168–H251": 1.87}, "largest_move_of_a_host_atom_angstrom": {"within 5 Å": 0.43, "beyond": 0.21}, "localised_orbitals": [{"eV": 0.71, "spin": "both", "filling": 1.0, "share_on_the_near_atoms": 0.85, "largest_shares": {"H251": 0.44, "O244": 0.11}}], "included_correction_for_periodic_images_eV": 0.07, "near_atoms_angstrom": {"H251": [0.44, -0.86, -0.24], "O208": [-2.01, -0.8, 0.4], "Al168": [1.41, -1.91, 0.95], "Al140": [1.18, 0.93, 2.12], "O116": [0.2, 2.22, 1.47], "O228": [2.41, 0.88, 0.87], "O221": [-0.98, 2.32, -0.99], "Al131": [2.35, 1.07, -0.92], "O82": [1.52, 0.41, -2.28], "O78": [1.05, -0.88, 2.41], "Al148": [-1.39, -2.47, -0.3], "Hf22": [1.27, -1.67, -2.0], "O244": [2.56, -1.6, -0.47], "O196": [0.17, -3.1, 0.54], "Al159": [-2.66, 0.44, 1.69], "O117": [-0.55, -2.53, -1.89], "Al123": [-1.43, 2.98, 0.64]}}, "change of HSE06's formation energy in a cell of twice the area, eV": -0.01, "higher_forms_without_the_electronic_search": {"HSE06": [{"eV_higher": 0.12, "net_spin_moment_mu_B": 0, "new_bonds_angstrom": {"O115–Al126": 2.06, "Al140–H251": 1.9, "Al168–H251": 1.84}}], "r²SCAN": [{"eV_higher": 0.12, "net_spin_moment_mu_B": 0, "new_bonds_angstrom": {"O115–Al126": 2.06, "Al140–H251": 1.91, "Al168–H251": 1.82}}, {"eV_higher": 0.72, "net_spin_moment_mu_B": 0, "new_bonds_angstrom": {"O45–Al125": 2.24, "O71–Al121": 2.29, "Al138–H251": 1.88, "Al149–H251": 1.68, "Al150–O223": 1.89}, "broken_bonds_angstrom": {"Al138–O223": 2.77}}, {"eV_higher": 0.84, "net_spin_moment_mu_B": 0, "new_bonds_angstrom": {"O119–Al149": 1.9, "Al128–O195": 2.1, "Al152–H251": 1.61, "Al153–H251": 1.61, "Al162–O191": 2.04}, "broken_bonds_angstrom": {"Al152–O191": 2.72}}, {"eV_higher": 1.94, "net_spin_moment_mu_B": 0, "new_bonds_angstrom": {"O63–Al165": 1.87, "Al128–H251": 1.79, "Al140–H251": 1.6}, "broken_bonds_angstrom": {"Al128–O241": 2.66}}]}}], "agreement_of_the_functionals": {"formation_energies_of_one_sign": "3 of 3"}, "run_times": ["r²SCAN relaxation in our DFT code, 27 runs (250 to 251 atoms): 68 to 1,560 s each on 16 vCPUs (AMD EPYC, Intel Xeon, Intel Xeon 6975P-C).", "search of the defect's forms with the learned potential PET-MAD, 2 runs (251 atoms): 649 to 709 s each on 16 vCPUs (AMD EPYC).", "r²SCAN single point with a search for lower states in our DFT code, 4 runs (250 to 251 atoms): 233 to 464 s each on 16 vCPUs (AMD EPYC, AMD EPYC 9755).", "r²SCAN rough single points on the proposed forms in our DFT code, 8 runs (251 atoms): 123 to 421 s each on 16 vCPUs (AMD EPYC, Intel Xeon).", "r²SCAN relaxation in our DFT code, 2 runs (251 atoms): 26 to 30 s each on one H100.", "relaxations with a learned potential, and not DFT, 6 runs (251 atoms): 9 to 19 s each on one shared H100.", "HSE06 relaxation in our DFT code, 4 runs (250 to 251 atoms): 497 to 1,185 s each on 16 vCPUs (AMD EPYC, Intel Xeon).", "HSE06 single point with a search for lower states in our DFT code (250 atoms): 50 s on one H200.", "HSE06 relaxation in our DFT code (251 atoms): 729 s on 32 vCPUs (AMD EPYC).", "HSE06 single point with a search for lower states in our DFT code, 3 runs (251 atoms): 46 to 49 s each on one H100.", "HISS single point with a search for lower states in our DFT code, 3 runs (251 atoms): 939 to 1,273 s each on 32 vCPUs (AMD EPYC, Intel Xeon).", "HISS single point with a search for lower states in our DFT code (250 atoms): 88 s on one H200.", "TASK single point with a search for lower states in our DFT code, 4 runs (250 to 251 atoms): 205 to 283 s each on 16 vCPUs (AMD EPYC, Intel Xeon).", "HSE06 single point with a search for lower states in our DFT code, 3 runs (251 atoms): 1,234 to 4,116 s each on 32 vCPUs (AMD EPYC, Intel Xeon).", "HSE06 relaxation in our DFT code (500 atoms): 27 s on one H200.", "HSE06 relaxation in our DFT code, 3 runs (501 atoms): 49 to 79 s each on one H100."]}